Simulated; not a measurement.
{"formula": "LaCrSi", "space_group": "Pnma", "property": "Bader charges", "method": {"name": "r²SCAN, with Bader's analysis of the density", "program": "our DFT code", "known_error": "In our tests on over 100 crystals, our DFT code's and VASP's mean charges of an element differed by 0.01 e in the median, and by about 0.3 e at most, in perchlorates, where our DFT code's match a calculation with all the electrons."}, "notes": ["A Bader charge is not an oxidation state: in a salt it's usually smaller, and in an alloy it also counts how the atoms share the space.", "Our own script averages the atoms' charges, and gives any maximum of the density on a bond between two like atoms of a non-metal or metalloid to those atoms.", "The remaining notes are on the crystal's structure and ground state.", "r²SCAN puts the magnetic metals Cr, Fe and Co too low in energy beside many of their compounds, so one that has been made can seem unstable, most of all where that element is among its competing phases.", "r²SCAN can choose the wrong magnetic order, or give one to a crystal that really has none."], "caution": "The crystal's structure or ground state is in some doubt; see the notes after the results.", "values": {"mean_charges_e": {"La": 1.31, "Cr": 0.3, "Si": -1.61}, "mean_basin_volumes_Å3": {"La": 22.9, "Cr": 16.4, "Si": 26.6}}, "structure": {"cell": {"a": 7.505, "b": 4.491, "c": 7.83}, "sites": [["La", "4c", 0.002, 0.25, 0.1937], ["Cr", "4c", 0.1538, 0.25, 0.5711], ["Si", "4c", 0.2991, 0.25, 0.8977]], "relaxed_in": "r²SCAN", "starting_structure": "a guess, made by putting other elements into a known structure and scaling its cell"}, "ground_state": {"method": "r²SCAN", "program": "our DFT code", "energy_above_hull_meV_per_atom": 44, "magnetic_order": "antiferromagnetic"}, "notes_on_the_results": {"notes": ["The remaining notes are on the crystal's structure and ground state.", "Another structure of this formula, one built by analogy with a form of LaMnSi, in space group P4/nmm, lies 29 meV per atom below the crystal.", "Calculated moments can open a gap as narrow as this crystal's in one that is really a metal, as r²SCAN's do in TaSe₂, though a real gap may also be wider."]}, "run_times": {"this_property": ["Our DFT code, r²SCAN single point with Bader charges (12 atoms, 160 k-points, spin-polarised): 33 s on 16 vCPUs (AMD EPYC)."]}}